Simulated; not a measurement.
{"material": "amorphous Sr₀.₈Si₀.₂O₁.₂ on monolayer MoS₂", "family": "amorphous insulators on monolayer channels", "design": {"channel": "MoS2", "host": "Sr", "guest": "Si", "share": 0.2, "nitrogen": 0}, "what": "one periodic stack of amorphous Sr₀.₈Si₀.₂O₁.₂ and monolayer MoS₂, with two interfaces", "formula": "Mo12Sr40H8O64S24Si10", "method": "A stack is periodic, with one perfect trigonal prismatic sheet of 12 formula units between the two faces of a film of the insulator. The film was melted and quenched alone by the learned potential PET-MAD, with every mass set to 25 u, and four hydrogens on each face, which extra anions balance (two H₂O in an oxide). Restraints kept it within 21 Å, the anions apart, and each hydrogen on an anion near its face. That potential, with D3's dispersion, laid the sheet on the film and set the stack's height. Then r²SCAN+rVV10 relaxed its atoms for up to about eight steps at Γ, and r²SCAN at one other k-point lined up the sheet and the film's middle by the potentials at their atoms. The insulator's edges are medians over 6 cells of the glass alone, which PET-MAD quenched and r²SCAN relaxed. They are from PBE0 with 1/ε∞ of exact exchange, in one snapshot of PET-MAD's zero-point and 300 K vibrations. The sheet is cut from the 2H crystal, as r²SCAN+rVV10 relaxes that. Its edges are the free sheet's in HSE06, each moved as spin–orbit coupling moves r²SCAN's. The code is our DFT code, but for the crystal, the spin–orbit shifts and the glass's ε∞, which are VASP's.", "check_against_measurements": {"summary": "This method failed its check, against 20 barriers for holes by photoemission on MoS₂ and WS₂ of one or more layers. A change of insulator was 1.31 eV off (root mean square), where 0.5 was allowed and predicting no change gives 1.28. The values were 1.0 eV off, and the worst, one each of TiO₂ and ZnO, 2.5 eV. Three changes of channel on silica were 0.95 eV off, against 0.57. Six conduction edges by internal photoemission were from 0.4 eV too low to 1.4 eV too high. These figures are from before hydrogen was tethered to the anions in the melt. The channel's gap, which the barrier for electrons subtracts, is unchecked, as are the density, the permittivity and the bonds.", "properties": {}}, "caveats": ["The barriers rest on the dipoles of the film's faces, which the potential and the assumed amount of hydrogen set, and the standard errors leave that out. The potential feels no long-range field, and nothing keeps a film unpolarised. So a stack's barriers are for the film's middle, between faces whose own can differ by 2 eV. An insulator that is grown on a sheet may meet it quite differently, and its screening of the sheet's gap isn't included.", "A stack has a gap if r²SCAN gives it over 0.3 eV at its one k-point. The others are averaged in, and the mean is unsound if they are the majority.", "By our own rule, a cell is partly crystallised if its cations' strongest Bragg peak is over half a perfect crystal's. Glassy ones have 0.15 to 0.4 of it, and some lie between.", "The hybrid's gaps of these glasses can miss those of real films by about 2 eV either way. Silica's is 9.9 eV against a measured 8.9 (Afanas'ev and Stesmans, 2000).", "The quick quench leaves defects in some films, such as molecules of water, or silicon with under four anions."], "this_stack": {"electron_barrier_ev": null, "hole_barrier_ev": null, "r2scan_gap_at_one_k_point_ev": 0.163}, "mean_of_all_stacks": {"electron_barrier_ev": null, "hole_barrier_ev": null, "percent_with_a_gap": 6.25}, "partly_crystallised": false, "strongest_bragg_peak_of_the_cations": 0.241, "closest_pair_across_without_hydrogen": {"atoms": "S–O", "angstrom": 3.03}, "hydrogens_on_no_anion": 0, "oxygens_with_two_or_more_hydrogens": 0, "silicons_with_under_four_anions": 0, "quench_ps": 14.7, "structure_from_learned_potential": {"lattice_angstrom": [[11.0, 0.0, 0.0], [-5.5, 9.526, 0.0], [0.0, 0.0, 26.26]], "sites_fractional": [["Mo", 0.155, 0.6582, 0.0526], ["S", 0.8216, 0.3249, 0.9919], ["S", 0.8169, 0.3221, 0.1095], ["Mo", 0.3209, 0.9917, 0.0521], ["S", 0.9898, 0.6593, 0.9929], ["S", 0.9873, 0.657, 0.1114], ["Mo", 0.1543, 0.1589, 0.0532], ["S", 0.8199, 0.8215, 0.9941], ["S", 0.8182, 0.824, 0.1102], ["Mo", 0.3211, 0.4915, 0.0526], ["S", 0.9897, 0.1597, 0.9936], ["S", 0.9863, 0.1581, 0.1118], ["Mo", 0.4879, 0.8253, 0.0522], ["S", 0.1548, 0.492, 0.9933], ["S", 0.1544, 0.4917, 0.1117], ["Mo", 0.4879, 0.3245, 0.0516], ["S", 0.1517, 0.9924, 0.9943], ["S", 0.1549, 0.992, 0.1119], ["Mo", 0.6528, 0.656, 0.0523], ["S", 0.3201, 0.3243, 0.9934], ["S", 0.3227, 0.3254, 0.1115], ["Mo", 0.8205, 0.9918, 0.0519], ["S", 0.4885, 0.6581, 0.9934], ["S", 0.4881, 0.6592, 0.1116], ["Mo", 0.653, 0.1572, 0.0507], ["S", 0.3205, 0.824, 0.9932], ["S", 0.3218, 0.826, 0.1116], ["Mo", 0.8208, 0.4912, 0.0514], ["S", 0.4865, 0.1581, 0.9919], ["S", 0.4886, 0.1587, 0.1105], ["Mo", 0.9875, 0.824, 0.0528], ["S", 0.6539, 0.4915, 0.9924], ["S", 0.654, 0.4902, 0.1106], ["Mo", 0.9875, 0.3249, 0.0522], ["S", 0.654, 0.9906, 0.9922], ["S", 0.6541, 0.9934, 0.1107], ["Sr", 0.2265, 0.2084, 0.6132], ["Sr", 0.6217, 0.77, 0.8672], ["O", 0.4681, 0.7111, 0.4461], ["Sr", 0.9948, 0.8901, 0.5502], ["O", 0.6811, 0.5253, 0.2393], ["Sr", 0.2604, 0.4637, 0.8148], ["Sr", 0.8904, 0.4707, 0.8044], ["O", 0.2925, 0.0771, 0.3702], ["O", 0.6858, 0.743, 0.3591], ["O", 0.5609, 0.9644, 0.5462], ["Sr", 0.1333, 0.777, 0.3519], ["O", 0.5894, 0.2153, 0.3711], ["O", 0.2782, 0.5217, 0.6271], ["O", 0.0063, 0.3693, 0.8509], ["O", 0.912, 0.8674, 0.2235], ["O", 0.0049, 0.7211, 0.8087], ["O", 0.097, 0.1632, 0.7909], ["Sr", 0.2733, 0.1441, 0.4677], ["Sr", 0.5796, 0.4758, 0.5414], ["O", 0.8292, 0.883, 0.7879], ["Sr", 0.95, 0.4263, 0.3856], ["Sr", 0.4652, 0.1515, 0.711], ["O", 0.3725, 0.2698, 0.7907], ["Si", 0.9307, 0.1176, 0.4543], ["O", 0.7443, 0.0731, 0.7381], ["O", 0.0406, 0.3747, 0.5754], ["Si", 0.6929, 0.7804, 0.6311], ["Sr", 0.4191, 0.7815, 0.6067], ["Sr", 0.4226, 0.6904, 0.3559], ["Sr", 0.9279, 0.0036, 0.7054], ["Sr", 0.4325, 0.9506, 0.2547], ["O", 0.9195, 0.7796, 0.4034], ["Sr", 0.1384, 0.4736, 0.2718], ["Sr", 0.1042, 0.4671, 0.692], ["Sr", 0.3125, 0.793, 0.4698], ["Si", 0.8435, 0.86, 0.376], ["O", 0.2556, 0.3676, 0.7268], ["O", 0.6565, 0.955, 0.2715], ["O", 0.7138, 0.3325, 0.5558], ["O", 0.5893, 0.952, 0.8387], ["O", 0.0907, 0.2024, 0.4337], ["O", 0.5957, 0.4263, 0.733], ["O", 0.2371, 0.613, 0.538], ["O", 0.2423, 0.0634, 0.5531], ["Si", 0.8939, 0.6852, 0.4564], ["Sr", 0.2435, 0.7681, 0.8382], ["Si", 0.2101, 0.4724, 0.5696], ["Sr", 0.73, 0.3301, 0.2771], ["O", 0.6327, 0.3597, 0.8254], ["O", 0.9509, 0.6308, 0.6923], ["O", 0.0486, 0.7523, 0.4828], ["O", 0.8187, 0.9301, 0.6142], ["Sr", 0.9685, 0.6684, 0.24], ["O", 0.2604, 0.9711, 0.8851], ["O", 0.9167, 0.054, 0.5109], ["O", 0.2027, 0.7399, 0.2698], ["Si", 0.5378, 0.4045, 0.7917], ["O", 0.7858, 0.7028, 0.4932], ["O", 0.6808, 0.1793, 0.6574], ["Sr", 0.6587, 0.8351, 0.4992], ["Sr", 0.9219, 0.0986, 0.2507], ["Sr", 0.0434, 0.9445, 0.8416], ["Sr", 0.1692, 0.2005, 0.3446], ["O", 0.5408, 0.5481, 0.8092], ["O", 0.0348, 0.8825, 0.6506], ["O", 0.3796, 0.9312, 0.6625], ["O", 0.284, 0.3909, 0.5435], ["Sr", 0.4705, 0.1022, 0.5857], ["Si", 0.4349, 0.0722, 0.3826], ["Sr", 0.843, 0.0998, 0.8223], ["O", 0.9102, 0.2585, 0.3178], ["O", 0.8315, 0.9676, 0.4188], ["Sr", 0.51, 0.8699, 0.7468], ["Si", 0.8021, 0.2001, 0.6981], ["Sr", 0.6514, 0.248, 0.4688], ["Sr", 0.7308, 0.4155, 0.6468], ["O", 0.9074, 0.5542, 0.321], ["O", 0.489, 0.358, 0.4647], ["O", 0.7647, 0.6953, 0.6631], ["O", 0.8665, 0.9607, 0.8913], ["O", 0.833, 0.5178, 0.4456], ["O", 0.9346, 0.9577, 0.3296], ["Si", 0.9264, 0.7184, 0.6481], ["O", 0.5963, 0.6828, 0.5853], ["O", 0.1655, 0.2666, 0.2577], ["O", 0.9387, 0.433, 0.2176], ["O", 0.3535, 0.6414, 0.88], ["O", 0.4151, 0.5951, 0.2519], ["Sr", 0.7121, 0.0582, 0.355], ["Sr", 0.2939, 0.4679, 0.4501], ["O", 0.9383, 0.2105, 0.6688], ["O", 0.4906, 0.1886, 0.246], ["Sr", 0.7908, 0.6736, 0.7603], ["O", 0.3717, 0.9766, 0.7788], ["Sr", 0.4972, 0.1063, 0.8515], ["Sr", 0.8158, 0.1455, 0.5785], ["O", 0.1877, 0.612, 0.3971], ["O", 0.9049, 0.645, 0.5937], ["Sr", 0.4644, 0.5087, 0.6755], ["O", 0.432, 0.9377, 0.3543], ["O", 0.3662, 0.4413, 0.3635], ["O", 0.4759, 0.3217, 0.6289], ["O", 0.4285, 0.045, 0.4449], ["O", 0.5866, 0.7773, 0.6747], ["O", 0.2156, 0.1104, 0.711], ["O", 0.243, 0.636, 0.7618], ["Sr", 0.5908, 0.4724, 0.3869], ["Sr", 0.9612, 0.5189, 0.5324], ["Sr", 0.4009, 0.3418, 0.2355], ["Sr", 0.1828, 0.8436, 0.7187], ["O", 0.8574, 0.3504, 0.7266], ["Sr", 0.6799, 0.7494, 0.2645], ["O", 0.8479, 0.2048, 0.4471], ["Si", 0.2304, 0.2231, 0.7531], ["H", 0.6758, 0.5062, 0.2033], ["H", 0.4061, 0.6406, 0.222], ["H", 0.9192, 0.8716, 0.1871], ["H", 0.9326, 0.4081, 0.1823], ["H", 0.3291, 0.6131, 0.9149], ["H", 0.0124, 0.3768, 0.8874], ["H", 0.8817, 0.9957, 0.9256], ["H", 0.2518, 0.9707, 0.9215]]}, "structure_after_r2scan": {"lattice_angstrom": [[11.0, 0.0, 0.0], [-5.5, 9.526, 0.0], [0.0, 0.0, 26.26]], "sites_fractional": [["Mo", 0.1101, 0.6007, 0.0594], ["S", 0.7757, 0.2666, 0.0006], ["S", 0.7742, 0.266, 0.1197], ["Mo", 0.278, 0.9337, 0.0594], ["S", 0.9422, 0.5997, 0.0], ["S", 0.9431, 0.6027, 0.1182], ["Mo", 0.1111, 0.1013, 0.0607], ["S", 0.7738, 0.766, 0.0002], ["S", 0.7745, 0.7648, 0.1193], ["Mo", 0.2765, 0.4324, 0.06], ["S", 0.9439, 0.1017, 0.002], ["S", 0.9426, 0.1014, 0.1197], ["Mo", 0.4426, 0.7664, 0.0598], ["S", 0.11, 0.4332, 0.0003], ["S", 0.1116, 0.435, 0.1193], ["Mo", 0.4429, 0.2659, 0.0605], ["S", 0.1097, 0.935, 0.0006], ["S", 0.111, 0.9319, 0.1187], ["Mo", 0.6092, 0.5987, 0.0597], ["S", 0.2766, 0.266, 0.0007], ["S", 0.2773, 0.2671, 0.1205], ["Mo", 0.7752, 0.9327, 0.0603], ["S", 0.4428, 0.5991, 0.0007], ["S", 0.4431, 0.5994, 0.1195], ["Mo", 0.609, 0.0992, 0.0601], ["S", 0.2769, 0.7667, 0.9999], ["S", 0.2764, 0.7666, 0.1194], ["Mo", 0.7754, 0.4332, 0.0599], ["S", 0.4446, 0.1012, 0.0003], ["S", 0.4432, 0.0995, 0.1203], ["Mo", 0.9415, 0.767, 0.059], ["S", 0.6086, 0.4318, 0.0005], ["S", 0.6092, 0.4323, 0.1201], ["Mo", 0.943, 0.2684, 0.0602], ["S", 0.6096, 0.9328, 0.0004], ["S", 0.6084, 0.932, 0.1199], ["Sr", 0.2409, 0.2229, 0.6121], ["Sr", 0.6318, 0.7732, 0.8598], ["O", 0.4859, 0.7279, 0.4443], ["Sr", 0.0094, 0.9092, 0.5466], ["O", 0.7052, 0.5696, 0.2453], ["Sr", 0.2733, 0.4677, 0.8112], ["Sr", 0.8932, 0.4659, 0.8041], ["O", 0.3051, 0.0972, 0.3626], ["O", 0.7013, 0.7706, 0.355], ["O", 0.552, 0.9658, 0.5389], ["Sr", 0.1592, 0.8054, 0.3507], ["O", 0.6024, 0.2417, 0.3672], ["O", 0.2943, 0.5271, 0.6225], ["O", 0.0189, 0.371, 0.8483], ["O", 0.9291, 0.9081, 0.2178], ["O", 0.0126, 0.7185, 0.8043], ["O", 0.1066, 0.1651, 0.7889], ["Sr", 0.2862, 0.1705, 0.468], ["Sr", 0.6155, 0.502, 0.54], ["O", 0.8353, 0.8824, 0.786], ["Sr", 0.9724, 0.4497, 0.3864], ["Sr", 0.4762, 0.1596, 0.7082], ["O", 0.3824, 0.2723, 0.7872], ["Si", 0.9456, 0.1402, 0.4519], ["O", 0.7574, 0.0834, 0.7372], ["O", 0.0432, 0.4024, 0.581], ["Si", 0.7007, 0.7937, 0.6272], ["Sr", 0.4255, 0.7877, 0.6029], ["Sr", 0.4424, 0.7133, 0.3542], ["Sr", 0.9351, 0.0083, 0.7023], ["Sr", 0.4504, 0.9982, 0.2549], ["O", 0.9362, 0.8035, 0.3977], ["Sr", 0.1443, 0.5123, 0.2754], ["Sr", 0.1175, 0.4727, 0.6879], ["Sr", 0.3409, 0.8232, 0.471], ["Si", 0.8587, 0.886, 0.3724], ["O", 0.2644, 0.3675, 0.7229], ["O", 0.6759, 0.002, 0.2666], ["O", 0.7277, 0.3437, 0.5518], ["O", 0.5993, 0.9596, 0.8364], ["O", 0.104, 0.2279, 0.4297], ["O", 0.6105, 0.4307, 0.7312], ["O", 0.2445, 0.6181, 0.5331], ["O", 0.2583, 0.0791, 0.5508], ["Si", 0.9132, 0.7096, 0.4511], ["Sr", 0.2522, 0.7684, 0.8323], ["Si", 0.2106, 0.4785, 0.5674], ["Sr", 0.7522, 0.3636, 0.2793], ["O", 0.6382, 0.3602, 0.8246], ["O", 0.9597, 0.6419, 0.6854], ["O", 0.0679, 0.7736, 0.4769], ["O", 0.8253, 0.9435, 0.6096], ["Sr", 0.9848, 0.705, 0.2374], ["O", 0.2615, 0.9628, 0.8859], ["O", 0.9344, 0.0773, 0.5085], ["O", 0.2223, 0.7822, 0.2634], ["Si", 0.5477, 0.4072, 0.7893], ["O", 0.8053, 0.7269, 0.488], ["O", 0.6938, 0.1869, 0.6554], ["Sr", 0.676, 0.8552, 0.4977], ["Sr", 0.9363, 0.1421, 0.2481], ["Sr", 0.0513, 0.9421, 0.8381], ["Sr", 0.1772, 0.2194, 0.3421], ["O", 0.5488, 0.5501, 0.806], ["O", 0.0438, 0.8935, 0.6441], ["O", 0.3925, 0.9417, 0.6596], ["O", 0.259, 0.3795, 0.5383], ["Sr", 0.4836, 0.1158, 0.5829], ["Si", 0.4481, 0.0978, 0.3788], ["Sr", 0.854, 0.1005, 0.8211], ["O", 0.9217, 0.2872, 0.317], ["O", 0.8474, 0.9903, 0.4166], ["Sr", 0.5178, 0.8798, 0.742], ["Si", 0.8156, 0.209, 0.6964], ["Sr", 0.6628, 0.2692, 0.4649], ["Sr", 0.7468, 0.4235, 0.6444], ["O", 0.9525, 0.5853, 0.3167], ["O", 0.5024, 0.3878, 0.4639], ["O", 0.7734, 0.7103, 0.6599], ["O", 0.8724, 0.9493, 0.8916], ["O", 0.8471, 0.5409, 0.4401], ["O", 0.9441, 0.9868, 0.3257], ["Si", 0.9318, 0.7299, 0.6422], ["O", 0.6062, 0.6969, 0.5807], ["O", 0.1777, 0.3093, 0.2566], ["O", 0.9487, 0.4609, 0.2164], ["O", 0.3642, 0.6445, 0.878], ["O", 0.435, 0.646, 0.2563], ["Sr", 0.727, 0.0834, 0.3536], ["Sr", 0.3135, 0.4888, 0.45], ["O", 0.9504, 0.2161, 0.667], ["O", 0.5174, 0.2426, 0.2402], ["Sr", 0.8036, 0.6758, 0.7556], ["O", 0.3741, 0.9793, 0.7761], ["Sr", 0.4977, 0.1055, 0.8485], ["Sr", 0.8311, 0.1655, 0.5767], ["O", 0.21, 0.6299, 0.3899], ["O", 0.9016, 0.6561, 0.5873], ["Sr", 0.4784, 0.5199, 0.6747], ["O", 0.4516, 0.9644, 0.3515], ["O", 0.3937, 0.4582, 0.3527], ["O", 0.4921, 0.3357, 0.6269], ["O", 0.4377, 0.071, 0.4408], ["O", 0.5936, 0.7889, 0.6706], ["O", 0.2228, 0.1098, 0.7086], ["O", 0.2656, 0.6434, 0.7578], ["Sr", 0.6135, 0.5072, 0.3876], ["Sr", 0.9746, 0.538, 0.5284], ["Sr", 0.4237, 0.4049, 0.2565], ["Sr", 0.191, 0.8527, 0.7126], ["O", 0.8718, 0.3616, 0.7235], ["Sr", 0.7032, 0.7967, 0.2603], ["O", 0.86, 0.2254, 0.4453], ["Si", 0.2385, 0.2239, 0.7504], ["H", 0.6793, 0.5148, 0.2143], ["H", 0.4126, 0.6992, 0.2327], ["H", 0.987, 0.9466, 0.1882], ["H", 0.9389, 0.4207, 0.1832], ["H", 0.3444, 0.6244, 0.9136], ["H", 0.0315, 0.3791, 0.8847], ["H", 0.8895, 0.9848, 0.9258], ["H", 0.2495, 0.9589, 0.9222]]}, "definitions": "The barrier for holes is the channel's valence edge less the insulator's, and that for electrons is the insulator's conduction edge less the channel's. By our own rule, the glass's valence edge passes over one filled level for every 20 anions, which in oxides usually puts it 0.2 to 0.7 eV under the highest, and with nitrogen can put it further. Its conduction edge passes over up to as many empty levels that are spread over fewer than ten atoms.", "notes_on_the_results": {"why_null": "Most of this design's stacks have no gap, so charge can cross their interfaces and pin the line-up. The mean barriers are left null, as are those of each stack with no gap."}, "run_times": ["r²SCAN and HSE06 on the channel in our DFT code, 2 runs (3 to 12 atoms): 8 to 30 s each on 16 vCPUs (AMD EPYC, Intel Xeon).", "melt, quench and vibrations of the glass with PET-MAD, 6 runs (99 atoms): 1,245 to 2,985 s each on 4 vCPUs (AMD EPYC).", "r²SCAN relaxation of the glass in our DFT code, 6 runs (99 atoms): 154 to 745 s each on 16 vCPUs (AMD EPYC, Intel Xeon).", "levels of the glass in our DFT code, once with HSE06 and twice with dielectric-dependent PBE0, 6 runs (99 atoms): 181 to 401 s each on 16 vCPUs (AMD EPYC, Intel Xeon).", "melt and quench of the film with PET-MAD, 16 runs (122 atoms): 2,081 to 2,317 s each on 4 vCPUs (AMD EPYC).", "relaxation of the sheet on the film with PET-MAD and D3, 16 runs (158 atoms): 270 to 605 s each on 4 vCPUs (AMD EPYC, Intel Xeon).", "r²SCAN+rVV10 relaxation of the stack in our DFT code, 16 runs (158 atoms): 66 to 121 s each on 16 vCPUs (AMD EPYC, Intel Xeon)."]}